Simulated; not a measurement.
{"formula": "GdAl", "space_group": "Pbcm", "property": "magnetic ground state among collinear orders", "method": {"name": "r²SCAN", "program": "dft", "known_error": "On compounds whose moments are Gd's in our tests, it told rightly whether a magnet has a net moment or is an antiferromagnet in 74 of 88, and gave a net moment to 14 of the 68 antiferromagnets. Its competing phases and elements may have used one too. Put on one zero, their energies agreed within 0.13 meV per atom in nine of ten, but about one magnetic run in fifty ended in another state."}, "notes": ["The moments are spins alone, and a site's is that within a sphere whose radius is about 0.4 of its atom's shortest bond.", "A label such as Gd1 counts that element's sites, in the structure's order.", "The polarisation is averaged over about 0.1 eV.", "r²SCAN can choose the wrong magnetic order in a metal."], "caution": "Some of these results are doubtful; see the notes after them.", "values": {"magnetic_order": "ferromagnetic", "kind_of_order_is_decided_in_this_method": false, "net_moment_μB_per_formula_unit": 7.66, "magnetisation_T": 1.85, "site_moments_μB": {"Gd1": 7.3, "Gd2": 7.34, "Al1": -0.04, "Al2": -0.1}, "spin_polarisation_at_fermi_level_percent": 32, "list_of_orders": [{"order": "parallel spins", "energy_meV_per_magnetic_atom": 0}, {"order": "spins opposed in none of the Gd2–Gd2 pairs at 3.40 Å, none of the Gd1–Gd1 pairs at 3.41 Å, all of the Gd1–Gd2 pairs at 3.44 Å and all of the Gd2–Gd2 pairs at 5.93 Å", "energy_meV_per_magnetic_atom": 6.8}, {"order": "spins opposed in none of the Gd2–Gd2 pairs at 3.40 Å, all of the Gd1–Gd1 pairs at 3.41 Å, none of the Gd1–Gd2 pairs at 3.44 Å and none of the Gd2–Gd2 pairs at 5.93 Å", "energy_meV_per_magnetic_atom": 12.3}, {"order": "spins opposed in all of the Gd2–Gd2 pairs at 3.40 Å, none of the Gd1–Gd1 pairs at 3.41 Å, none of the Gd1–Gd2 pairs at 3.44 Å and all of the Gd2–Gd2 pairs at 5.93 Å", "energy_meV_per_magnetic_atom": 13.9}]}, "structure": {"cell": {"a": 5.93, "b": 11.573, "c": 5.637}, "sites": [["Gd", "4d", 0.1087, 0.1672, 0.25], ["Gd", "4d", 0.3442, 0.4811, 0.25], ["Al", "4c", 0.5873, 0.25, 0], ["Al", "4d", 0.1557, 0.9002, 0.25]], "relaxed_in": "r²SCAN", "starting_structure": "a calculated one from the Open Quantum Materials Database"}, "ground_state": {"method": "r²SCAN", "program": "dft", "energy_above_hull_meV_per_atom": 26}, "notes_on_the_results": {"notes": ["By their coarse meshes of k-points, the list's energies can be several meV off.", "The magnetic order is undecided, since the lowest states are too close to rank with confidence. One of them has opposed spins and no net moment, and the values are for another.", "This is the lowest state found from 24 collinear starts. The list's distances and energies, per Gd, are from rougher runs with fewer k-points, on the structure relaxed from parallel spins. With the two compared states relaxed and with the full k-points, the best other state lies 2.5 meV per Gd higher. The list leaves out further states, from +23 up."]}}